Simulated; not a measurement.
{"formula": "Bi2(CO3)3", "space_group": "I2_13", "property": "large polarons", "method": {"name": "r²SCAN, by Fröhlich's model and Feynman's solution of it, from the band masses, the Born charges and the vibrations at Γ", "program": "dft", "known_error": "In our tests on six simple semiconductors and halides, the electrons' coupling lay within 20% of the value that follows from measurements in five (listed by Devreese, arXiv:cond-mat/0004497) and was half of it in CuCl (whose measured phonon we took from memory), and holes, edges of d or f bands and compounds of Pb, Bi or Po weren't tested."}, "notes": ["Spin–orbit coupling is left out. Where an edge is made of the levels of Bi, other than s levels, it can change that carrier's mass severalfold, and the other values change with the mass.", "Masses are in electron masses, at the polar phonons' energy from each band edge, and α is the Fröhlich coupling. The model leaves out short-range forces, which can trap a carrier whatever its α.", "Here k is in the reciprocal vectors of the cell that is given.", "The remaining notes are on the crystal's structure and ground state.", "With spin–orbit coupling a gap in r²SCAN is usually too narrow, so it needn't be nearer the real one than the gap without."], "values": {"electron_frohlich_coupling": 8.01, "electron_polaron_binding_meV": null, "electron_polaron_mass_m_e": null, "hole_frohlich_coupling": 7.59, "hole_polaron_binding_meV": null, "hole_polaron_mass_m_e": null, "mean_longitudinal_polar_phonon_meV": 41}, "structure": {"cell": {"a": 9.42}, "sites": [["Bi", "8a", 0.0311, 0.0311, 0.0311], ["C", "12b", 0.3332, 0, 0.25], ["O", "12b", 0.4684, 0, 0.25], ["O", "24c", 0.0006, 0.1307, 0.2668]], "relaxed_in": "r²SCAN", "starting_structure": "a guess, made by putting other elements into another crystal's structure, and relaxing or resizing it with learned potentials"}, "ground_state": {"method": "r²SCAN", "program": "dft", "energy_above_hull_meV_per_atom": 0, "magnetic_order": "none"}, "notes_on_the_results": {"notes": ["ε∞ is 3.36 and ε₀ is too large to be sure of, and 1/ε∞ − 1/ε₀, as a mean over directions, is 0.287. The longitudinal polar modes that screen most lie between 24 and 184 meV. One mean stands for them only roughly.", "Electrons, at a point near k = (0.87, 0.1, 0.08): the conductivity mass is 2.0, and α uses ⟨√m⟩² = 2.1. Summed over the polar modes, α is 8.01, and with a mean phonon of 41 meV the length √(ħ/2mω) is 6.7 Å. The polaron is bound by 395 meV, and its mass is 91. The polaron's binding and mass count as no value, since so strongly coupled a carrier may well trap itself and hop, which a large polaron's model doesn't describe.", "Holes, at H: the conductivity mass is 1.9, and α uses ⟨√m⟩² = 1.9. Summed over the polar modes, α is 7.59, and with a mean phonon of 41 meV the length √(ħ/2mω) is 7.0 Å. The polaron is bound by 367 meV, and its mass is 44. The polaron's binding and mass count as no value, since so strongly coupled a carrier may well trap itself and hop, which a large polaron's model doesn't describe.", "The remaining notes are on the crystal's structure and ground state.", "Without spin–orbit coupling, a wide gap in r²SCAN of an oxide of Bi is typically within about 10% of the measured edge of absorption."]}, "run_times": {"this_property": ["r²SCAN DFPT Γ-point phonons, permittivity and Born charges with their ground state (28 atoms, 3×3×3 k-mesh, further k-points of its own for the field's response): 66 s on 16 vCPUs (AMD EPYC).", "r²SCAN single point with band energies, 2 runs (28 atoms, 3×3×3 k-mesh): 19 s (bands at 56 k-points) and 81 s (bands at 393 k-points) on 16 vCPUs (AMD EPYC).", "r²SCAN single point with band energies (28 atoms, 3×3×3 k-mesh, bands at 1 k-point): 13 s on 4 vCPUs (AMD EPYC).", "Together these used 45 vCPU-minutes."]}}